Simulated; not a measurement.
{"formula": "ScZr2TiBi2", "space_group": "I4mm", "property": "magnetocrystalline anisotropy and orbital moments", "method": {"name": "r²SCAN with spin–orbit coupling, in the projected form, by second variation, summed by tetrahedra", "program": "dft", "known_error": "On 20 ferromagnetic metals in our tests, given their measured structures and orders, it had the measured easy direction for 16 and the anisotropy constant within a factor of two for 10, but another order can reverse its sign. r²SCAN has no unique form for spins that can tilt. On 60 random magnets with small cells, in the DFT code but with smearing, older PAW data and coarser k-meshes, the spin–orbit part in its multicollinear form, which we trust less, differed from the projected form's by a median of 21%, and had the other sign for 6. In the projected form, second variation came within 10% of self-consistent runs for 56 of the 58 of those that had both."}, "notes": ["In the calculated order, spins are opposed in all of the Ti–Ti pairs at 4.27 Å and in none at 6.04 Å. The real crystal's pattern can be another.", "With so heavy an element, second variation can be a third off a self-consistent result.", "The anisotropy is for 0 K, and includes the dipolar energy. We haven't tested the orbital moments against measurements.", "The remaining notes are on the crystal's structure and ground state.", "r²SCAN can give a metal moments that are too large, or that the real one lacks, and can choose the wrong order."], "structure": {"cell": {"a": 4.269, "c": 15.657}, "sites": [["Sc", "2a", 0, 0, 0], ["Zr", "4b", 0, 0.5, 0.172], ["Ti", "2a", 0, 0, 0.3266], ["Bi", "2a", 0, 0, 0.5225], ["Bi", "2a", 0, 0, 0.8144]], "relaxed_in": "r²SCAN", "starting_structure": "a calculated one from the Open Quantum Materials Database"}, "values": {"anisotropy_constant_MJ_per_m3": 0.38, "anisotropy_energy_meV_per_magnetic_atom": 0.34, "easy_axis": "[110]", "hard_axis": "[1 −1 0]", "direction_is_clear_of_the_k_point_error": true, "orbital_moments_μB": {"spins along [110]": {"Sc": 0.012, "Ti": -0.053}, "spins along c": {"Sc": -0.002, "Ti": -0.028}}}, "ground_state": {"method": "r²SCAN", "program": "dft", "energy_above_hull_meV_per_atom": 85, "magnetic_order": "antiferromagnetic"}, "notes_on_the_results": {"notes": ["Spin–orbit coupling is added to the collinear state by second variation. In r²SCAN the spin moments within atomic spheres are Sc ±0.04, Ti ±1.41 μB.", "The easiest direction is [110]. Spins along c cost 0.339 meV per magnetic atom more, and along [1 −1 0], the hardest, 0.360. The barrier between the first two is K = 0.381 MJ/m³, to within about 0.040 from the k-points and how they are summed. The order has less symmetry than the crystal, and this is for the domain whose spins are reversed by the shortest step along [1 −1 1] and kept by that along [111].", "In meV per magnetic atom, the energy along c less that along [110] is made of +0.345 from spin–orbit coupling in second variation with smearing, −0.001 from removing the smearing and −0.004 from the dipolar fields between the atoms (without a sample's shape). Half the change in each element's spin–orbit energy is Sc −0.008, Zr +0.146, Ti +0.061, Bi +0.136. That splits what two elements cause together equally between them, and would add up to the first part if second order were exact.", "Orbital moments are means over a site's atoms, projected on orthogonalised (Löwdin) atomic orbitals, in second variation, and positive where parallel to the atom's spin.", "The dipolar part is summed over the spin density of the run without spin–orbit coupling. It leaves out each atom's field on itself, taking an atom to be all the points that lie nearest to it. With touching spheres as the atoms, it would be −0.005 meV per magnetic atom, in place of −0.004.", "In its projected form, r²SCAN sees the spin density only along the direction that is being tested, so a tilt of the spins away from that direction has no exchange field.", "The finest k-mesh has 1,152 points. The directions' energies are summed on it by tetrahedra, which have no smearing but converge more slowly with the k-mesh. The density, the spin and orbital moments and the elements' shares have a Gaussian smearing of 0.1 eV. The PAW data and the cutoff, of 396 eV, are the defaults of the DFT code."]}, "run_times": {"this_property": ["r²SCAN single point (12 atoms, 144 k-points, spin-polarised): 92 s on 4 vCPUs (Intel Xeon).", "NumPy and SciPy, dipolar sum over the spin density: 11 s on 4 vCPUs (Intel Xeon).", "r²SCAN single point with force-theorem magnetic anisotropy, continued from the converged state (12 atoms, 144 k-points, 1,152-point k-mesh for the non-self-consistent bands, spin-polarised): 9.5 min on 4 vCPUs (Intel Xeon).", "Together these used 45 vCPU-minutes."]}}